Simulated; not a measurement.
{"formula": "AgZn2AlSe4", "space_group": "I-42m", "property": "point defect", "of": {"defect": "Sr on Ag's site"}, "method": {"name": "r²SCAN supercell at one k-point, searched from several starting structures in PBEsol, corrected for its size, and set against HSE06's band edges", "program": "VASP 6.6.1, with our DFT code for the band edges and the permittivity, and pydefect 0.10.1 for the correction"}, "notes": ["Charges from +1 to −1 were calculated, in a supercell of 48 atoms whose images lie 10.8 Å apart. There, at one mean-value k-point, away from Γ, VASP relaxed eleven defect structures with PBEsol, and then, with r²SCAN, the best at each charge that the defect held. A relaxation stops, often at its first step in the second functional, once it is predicted to gain under 4 meV more in the first or 8 meV in the second, and that gain is counted. One that runs out of steps may have up to 50 meV left. The size correction (after Kumagai and Oba) uses a static permittivity of 9.0 to 9.3 by axis.", "Only the nearest neighbours are listed, so longer bonds may be left out.", "The remaining notes are on the crystal's structure and ground state.", "r²SCAN puts Cu's and Ag's filled d levels too high, so such a compound's gap is typically 0.6 to 1.1 eV too narrow, and can close."], "caution": "Some of these results are doubtful; see the notes after them.", "structure": {"cell": {"a": 5.813, "c": 11.202}, "sites": [["Ag", "2a", 0, 0, 0], ["Zn", "4d", 0, 0.5, 0.25], ["Al", "2b", 0, 0, 0.5], ["Se", "8i", 0.2328, 0.2328, 0.3714]], "relaxed_in": "r²SCAN", "starting_structure": "a calculated one, made by putting other elements into a structure from the Materials Project or the Crystallography Open Database and relaxing it with the learned potential PET-OMat"}, "values": {"host_band_gap_eV": 2.21, "stable_charges": [1, 0], "transition_levels": [{"charges": "+1/0", "above_valence_band_eV": 2.19, "below_conduction_band_eV": 0.02, "kind": "shallow donor"}], "formation_energy_with_fermi_level_at_valence_band_top_eV": {"+1": 0.66, "0": 2.85}, "formation_energy_with_fermi_level_in_mid_gap_eV": 1.77, "growth_for_these_energies": {"favours_the_defect": "most", "chemical_potentials_from_elements_at_0_K_eV": {"Sr": -4.42, "Ag": 0.0}, "in_equilibrium_with": ["the phases into which the crystal would decompose, in its place", "elemental Ag", "solid AgAlSe₂ from the Materials Project", "solid SrAl₂Se₄ from the Materials Project"]}}, "ground_state": {"method": "r²SCAN", "program": "our DFT code", "energy_above_hull_meV_per_atom": 10, "magnetic_order": "none"}, "notes_on_the_results": {"notes": ["Aligned by the mean electrostatic potential, HSE06's valence-band top lies 0.39 eV below r²SCAN's, and its conduction-band bottom 0.17 eV above r²SCAN's, whose gap is 1.65 eV with the supercell's settings. Unless it is said below, a deep level stays put while those edges move, so its depth changes by that edge's shift.", "The level (+1/0) is shallow: no deeper state of its electron was found by a search that began in PBEsol, and a hydrogen-like model with a calculated band mass of 0.15 free-electron masses binds it by roughly 0.025 eV.", "At a charge of +1, it has 4 Se at 2.90 Å, where Ag had 4 Se at 2.63 Å.", "These energies put the crystal 10 meV per atom above its competing phases of other formulas, which is within the functional's error, so it is taken as level with them, which narrows the chemical potentials' range or fixes them.", "At a charge of −1 the extra electrons spread widely from each of the search's usual starting structures that settled in PBEsol, whose conduction band lies too low. So four distorted starting structures were relaxed again at a k-point where that band lies 0.72 eV higher. The lowest structure that kept those electrons localised was relaxed in r²SCAN at the usual k-point, and kept them there too.", "With the Fermi level at the valence-band top, the formation energy is 5.95 eV at a charge of −1. By these runs that charge is never stable, and in a larger cell the defect may not keep it."], "on_the_method": {"known_error": "Twenty donors' levels were 0.15 eV from measured ones on average, but the seven deeper than 0.1 eV were 0.4 off and the worst 1.4; formation energies were 0.5 eV off for Schottky and Frenkel pairs, nearly all in halides, and a like calculation of neutral oxygen vacancies was 0.8 eV off."}}, "run_times": {"this_property": ["Our DFT code, r²SCAN single point (8 atoms, 75 k-points): 8 s on 4 vCPUs (Intel Xeon Platinum 8488C).", "Our DFT code, HSE06 single point with band energies (8 atoms, 75 k-points, bands at 3 k-points): 44 s on 16 vCPUs (Intel Xeon).", "Our DFT code, r²SCAN single point with band energies (8 atoms, 5×5×5 k-mesh, bands at 4 k-points): 10 s on 4 vCPUs (Intel Xeon).", "Our DFT code, r²SCAN DFPT Γ-point phonons, permittivity and Born charges with their ground state (8 atoms, 75 k-points, 7×7×7 k-mesh for the density and further k-points of its own for the field's response): 45 s on 16 vCPUs (AMD EPYC).", "pydefect, finite-size charge corrections, 11 runs: 1 to 2 s each on 4 vCPUs (AMD EPYC), summing to 21 s.", "Its runs, timed or not, include those on the perfect crystal, and any on an element, but not those behind its hull of competing phases."]}}